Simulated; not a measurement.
{"formula": "PdGe", "space_group": "Pnma", "property": "relaxed structure and ground state", "method": {"name": "r²SCAN+D3", "program": "dft", "in_general": "The crystal is relaxed with density functional theory in a plane-wave PAW code, using r²SCAN+D3, with spin. That is r²SCAN, a meta-GGA functional, with the D3(BJ) correction for dispersion forces. DFT starts from a learned potential's guess (PET-MAD or PET-OMat) where that lies near the starting structure, and from the starting structure too where the guess goes far. A few collinear magnetic orders are tried wherever a moment survives, and the relaxation keeps the starting symmetry unless such an order lowers it. All this is at 0 K, for perfectly ordered crystals, without zero-point energy, spin–orbit coupling or a Hubbard U. D3 adds an attraction between pairs of atoms, whose strength goes by their elements and their numbers of neighbours. It is used with Becke–Johnson damping and without its three-body term. D4 has one, but its pair terms differ too, since they depend on charges and have other fitted numbers. In the binding between layers, chains or molecules, that difference outweighed the triples in about half of 38 crystals that we compared. For some elements the pairs' strength can change abruptly with the number of neighbours, which put steps of up to 75 meV per atom in the energies of their measured crystals as we scaled the cells. Such steps turned up with Cr, Mn, Fe, Co, Ni, Ge, Mo, Tc, Ru, Pd, In, Sn, W, Re, Tl and Pb, though seldom with some of them."}, "notes": ["The dispersion term of r²SCAN+D3 can change abruptly with an atom's number of neighbours. As we scaled measured crystals' cells, this put steps of up to 5 meV per atom in the energies of some with Ge, and of up to 2 meV per atom in the energies of some with Pd. We didn't check this crystal or its elements' references for such a step. One could make its cell and energy wrong."], "values": {"volume_Å3_per_atom": 15.86, "density_g_per_cm3": 9.37, "formation_energy_eV_per_atom": -0.433, "band_gap_eV": 0.0, "magnetic_order": "none"}, "structure": {"cell": {"a": 5.734, "b": 3.547, "c": 6.237}, "sites": [["Pd", "4c", 0.0042, 0.25, 0.1903], ["Ge", "4c", 0.1841, 0.25, 0.5781]], "relaxed_in": "r²SCAN+D3", "starting_structure": "a measured one from the Crystallography Open Database", "before_relaxation": {"space_group": "Pnma", "cell": {"a": 5.782, "b": 3.481, "c": 6.259}, "sites": [["Pd", "4c", 0.005, 0.25, 0.188], ["Ge", "4c", 0.19, 0.25, 0.575]]}}, "measured": ["Measured at an unlisted temperature: a = 5.782 Å, b = 3.481 Å and c = 6.259 Å (Zeitschrift für Metallkunde 41, 358, 1950; COD 1541126). The relaxed volume is 0.7% larger. In the measured cell, the relaxed fractional coordinates put every atom within 0.04 Å of its measured place."], "notes_on_the_results": {"notes": ["Relaxed PdGe: space group Pnma, 8 atoms in the primitive cell, 15.86 Å³ per atom, 9.37 g/cm³", "Neighbours: Pd has 6 Ge at 2.48 to 2.63 Å and 4 Pd at 2.96 Å. Ge has 6 Pd at 2.48 to 2.63 Å and 2 Ge at 2.92 Å.", "Formation energy: −0.433 eV per atom, from fcc Pd (space group Fm-3m, ferromagnetic in r²SCAN+D3, unlike the real metal; the moments lower it by about 10 meV per atom) and Ge (space group Fd-3m).", "Magnetism: no moments. No lower state came from starting with parallel spins.", "Band gap (r²SCAN+D3): none, so it is a metal. The density of states at the Fermi level, averaged over about 0.1 eV, is 0.25 per eV per atom."]}, "run_times": {"this_calculation": ["r²SCAN+D3 single point, 5 runs (8 atoms): from 7 s (72 k-points, spin-polarised) to 23 s (672 k-points) on 4 vCPUs (AMD EPYC), summing to 66 s.", "r²SCAN+D3 relaxation, 2 runs (8 atoms, 6 steps): 6 s (320 k-points) and 12 s (672 k-points) on 16 vCPUs (AMD EPYC).", "r²SCAN+D3 single point with band energies (8 atoms, 360 k-points, bands at 307 k-points): 6 s on 16 vCPUs (AMD EPYC).", "s-dftd3, D3 dispersion energies at several volumes (8 atoms): 2 s on 4 vCPUs (Intel Xeon).", "Together these used 11 vCPU-minutes."]}}